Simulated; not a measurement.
{"formula": "NbAl3", "space_group": "I4/mmm", "property": "phonon spectrum", "method": {"name": "harmonic phonons by finite displacements in r²SCAN", "program": "The DFT code for the forces and phonopy 4.13 for the interpolation, with our own scripts for the force constants and sums", "known_error": "In our tests on crystals that r²SCAN makes metals without moments, the entropy at 298 K was typically 2% from the measured one and at worst 13% too low (13 crystals), the highest optical frequency at Γ, without any longitudinal shift, typically 4% and at worst 14% (14), and the zone's boundary wasn't tested."}, "notes": ["The force constants are from frozen waves at 10 distinct wavevectors, on a superlattice that is at least 10 Å across.", "The electrons are smeared by 0.15 eV, which weakens any anomaly that comes from the Fermi surface.", "The sums over the modes are given whether or not the crystal survives to each temperature, and leave out anharmonicity, thermal expansion and the electrons' part.", "The k-points can move a metal's low modes far: in our tests a denser mesh raised one by half in one metal, and made a large imaginary one real in another.", "An instability that the Fermi surface causes between the calculated wavevectors could be missed, as could a weak one to a uniform strain.", "The Debye temperature is that of a Debye spectrum with the same mean frequency, and can lie far from the usual one, which rests on the sound waves.", "The dispersion's lines are in the reciprocal axes of the conventional cell, and run from Γ up to the wave that doubles the primitive cell. A point with * is interpolated, which is least sure for the lowest branches, and can make a real mode imaginary.", "Wavevectors q are in the reciprocal axes of the conventional cell."], "caution": "Some of these results are doubtful; see the notes after them.", "structure": {"cell": {"a": 3.834, "c": 8.577}, "sites": [["Nb", "2a", 0, 0, 0], ["Al", "2b", 0, 0, 0.5], ["Al", "4d", 0, 0.5, 0.25]], "relaxed_in": "r²SCAN", "starting_structure": "a calculated one from the Materials Project"}, "values": {"has_imaginary_modes": false, "highest_frequency_cm-1": 400, "optical_frequencies_at_gamma_cm-1": [175, 229, 229, 286, 322, 347, 347, 366, 366], "frequencies_at_zone_boundary_cm-1": {"q = (0, 0, 1)": [149, 149, 193, 193, 208, 241, 277, 320, 337, 337, 367, 367], "q = (1/2, 0, 1/2)": [164, 181, 200, 238, 271, 277, 290, 294, 302, 328, 337, 373], "q = (1/2, 1/2, 0)": [169, 178, 179, 179, 206, 207, 271, 282, 360, 369, 388, 400]}, "dispersion_cm-1": {"(ζ, 0, 0)": {"ζ = 0": [0, 0, 0, 175, 229, 229, 286, 322, 347, 347, 366, 366], "ζ = 1/4*": [99, 120, 153, 179, 254, 261, 281, 308, 335, 345, 361, 363], "ζ = 1/2": [162, 191, 200, 224, 271, 275, 287, 290, 312, 327, 334, 377], "ζ = 3/4*": [171, 172, 186, 225, 227, 257, 290, 303, 316, 338, 356, 375], "ζ = 1": [149, 149, 193, 193, 208, 241, 277, 320, 337, 337, 367, 367]}, "(ζ, ζ, 0)": {"ζ = 0": [0, 0, 0, 175, 229, 229, 286, 322, 347, 347, 366, 366], "ζ = 1/8*": [62, 73, 127, 177, 225, 264, 284, 315, 345, 347, 351, 373], "ζ = 1/4": [114, 130, 185, 215, 218, 279, 289, 302, 331, 340, 360, 382], "ζ = 3/8*": [152, 161, 198, 199, 217, 229, 273, 289, 346, 367, 382, 387], "ζ = 1/2": [169, 178, 179, 179, 206, 207, 271, 282, 360, 369, 388, 400]}, "(0, 0, ζ)": {"ζ = 0": [0, 0, 0, 175, 229, 229, 286, 322, 347, 347, 366, 366], "ζ = 1/4*": [49, 49, 79, 197, 226, 226, 285, 332, 346, 346, 366, 366], "ζ = 1/2": [93, 93, 144, 218, 218, 223, 283, 343, 343, 346, 366, 366], "ζ = 3/4*": [130, 130, 192, 204, 204, 231, 279, 338, 339, 339, 367, 367], "ζ = 1": [149, 149, 193, 193, 208, 241, 277, 320, 337, 337, 367, 367]}}, "density_of_states": {"bin_width_cm-1": 20, "percent_of_modes": [0, 0, 0, 0, 1, 1, 2, 4, 7, 11, 8, 8, 3, 8, 11, 5, 7, 10, 10, 4]}, "mean_frequency_cm-1": 266, "mean_frequency_by_element_cm-1": {"Nb": 209, "Al": 284}, "debye_temperature_of_the_mean_frequency_K": 509, "widest_gap_cm-1": 0, "zero_point_energy_meV_per_atom": 49.4, "vibrational_free_energy_meV_per_atom": {"50 K": 49, "100 K": 48, "200 K": 39, "298 K": 21, "600 K": -75, "1000 K": -260}, "vibrational_entropy_J_per_K_mol_atoms": {"50 K": 0.5, "100 K": 4.0, "200 K": 13.7, "298 K": 21.8, "600 K": 37.9, "1000 K": 50.4}, "isochoric_heat_capacity_J_per_K_mol_atoms": {"50 K": 1.9, "100 K": 9.2, "200 K": 18.4, "298 K": 21.6, "600 K": 24.1, "1000 K": 24.6}, "isochoric_specific_heat_at_298_K_J_per_g_K": 0.497, "mean_on_site_force_constant_N_per_m": {"Nb": 258, "Al": 137}, "rms_displacement_along_one_axis_at_298_K_Å": {"Nb": 0.051, "Al": 0.072}, "rms_displacement_along_one_axis_at_0_K_Å": {"Nb": 0.031, "Al": 0.049}, "rms_displacement_by_axis_at_298_K_Å": {"Nb": {"c": 0.051, "perpendicular to c": 0.051}, "Al": {"c": 0.078, "perpendicular to c": 0.068}}}, "ground_state": {"method": "r²SCAN", "program": "dft", "energy_above_hull_meV_per_atom": 0, "magnetic_order": "none"}, "notes_on_the_results": {"notes": ["The zone's boundary is listed only where a wave doubles the cell. The softest mode there has 77% of its kinetic energy on Nb and 23% on Al, and moves the atoms mostly perpendicular to c.", "The spectrum has no gap wider than 6 cm⁻¹.", "It's calculated as a metal, without LO–TO splitting, so if the real crystal has a gap, the top of each band of modes may be too low."]}, "run_times": {"this_property": ["r²SCAN single point (4 atoms, 2,304 k-points): 7 s on 4 vCPUs (Intel Xeon).", "r²SCAN single point, 28 runs: from 6 s (4 atoms, 2,304 k-points) to 64 s (16 atoms, 576 k-points) on 16 vCPUs, summing to 15 min.", "phonopy, phonon spectrum and thermal properties from given force constants (4 atoms): 2 s on 4 vCPUs (Intel Xeon).", "phonopy, phonon density of states from given force constants (4 atoms): 2 s on 4 vCPUs (Intel Xeon).", "phonopy, phonon dispersion from given force constants (4 atoms): 1 s on 4 vCPUs (Intel Xeon).", "Together these used 4.0 vCPU-hours."]}}